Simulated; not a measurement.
{"material": "amorphous Ti₀.₆Zr₀.₄O₂ on monolayer MoTe₂", "family": "amorphous insulators on monolayer channels", "design": {"channel": "MoTe2", "host": "Ti", "guest": "Zr", "share": 0.4, "nitrogen": 0}, "what": "one periodic stack of amorphous Ti₀.₆Zr₀.₄O₂ and monolayer MoTe₂, with two interfaces", "formula": "Mo12Ti28Zr19H8O98Te24", "method": "A stack is periodic, with one perfect trigonal prismatic sheet of 12 formula units between the two faces of a film of the insulator. The film was melted and quenched alone by the learned potential PET-MAD, with every mass set to 25 u, and four hydrogens on each face, which extra anions balance (two H₂O in an oxide). Restraints kept it within 21 Å, the anions apart, and each hydrogen on an anion near its face. That potential, with D3's dispersion, laid the sheet on the film and set the stack's height. Then r²SCAN+rVV10 relaxed its atoms for up to about eight steps at Γ, and r²SCAN at one other k-point lined up the sheet and the film's middle by the potentials at their atoms. The insulator's edges are medians over 6 cells of the glass alone, which PET-MAD quenched and r²SCAN relaxed. They are from PBE0 with 1/ε∞ of exact exchange, in one snapshot of PET-MAD's zero-point and 300 K vibrations. The sheet is cut from the 2H crystal, as r²SCAN+rVV10 relaxes that. Its edges are the free sheet's in HSE06, each moved as spin–orbit coupling moves r²SCAN's. The code is our DFT code, but for the crystal, the spin–orbit shifts and the glass's ε∞, which are VASP's.", "check_against_measurements": {"summary": "This method failed its check, against 20 barriers for holes by photoemission on MoS₂ and WS₂ of one or more layers. A change of insulator was 1.31 eV off (root mean square), where 0.5 was allowed and predicting no change gives 1.28. The values were 1.0 eV off, and the worst, one each of TiO₂ and ZnO, 2.5 eV. Three changes of channel on silica were 0.95 eV off, against 0.57. Six conduction edges by internal photoemission were from 0.4 eV too low to 1.4 eV too high. These figures are from before hydrogen was tethered to the anions in the melt. The channel's gap, which the barrier for electrons subtracts, is unchecked, as are the density, the permittivity and the bonds.", "properties": {}}, "caveats": ["The barriers rest on the dipoles of the film's faces, which the potential and the assumed amount of hydrogen set, and the standard errors leave that out. The potential feels no long-range field, and nothing keeps a film unpolarised. So a stack's barriers are for the film's middle, between faces whose own can differ by 2 eV. An insulator that is grown on a sheet may meet it quite differently, and its screening of the sheet's gap isn't included.", "A stack has a gap if r²SCAN gives it over 0.3 eV at its one k-point. The others are averaged in, and the mean is unsound if they are the majority.", "By our own rule, a cell is partly crystallised if its cations' strongest Bragg peak is over half a perfect crystal's. Glassy ones have 0.15 to 0.4 of it, and some lie between.", "The hybrid's gaps of these glasses can miss those of real films by about 2 eV either way. Silica's is 9.9 eV against a measured 8.9 (Afanas'ev and Stesmans, 2000).", "The quick quench leaves defects in some films, such as molecules of water, or silicon with under four anions."], "this_stack": {"electron_barrier_ev": 0.785, "hole_barrier_ev": 2.81, "r2scan_gap_at_one_k_point_ev": 1.509}, "mean_of_all_stacks": {"electron_barrier_ev": 0.27, "hole_barrier_ev": 3.325, "percent_with_a_gap": 100.0}, "partly_crystallised": false, "strongest_bragg_peak_of_the_cations": 0.262, "closest_pair_across_without_hydrogen": {"atoms": "Te–O", "angstrom": 2.96}, "hydrogens_on_no_anion": 0, "oxygens_with_two_or_more_hydrogens": 0, "quench_ps": 14.1, "structure_from_learned_potential": {"lattice_angstrom": [[12.271, 0.0, 0.0], [-6.135, 10.627, 0.0], [0.0, 0.0, 24.247]], "sites_fractional": [["Mo", 0.1874, 0.7059, 0.0758], ["Te", 0.8527, 0.3718, 0.0021], ["Te", 0.8523, 0.3737, 0.1506], ["Mo", 0.3535, 0.0391, 0.0763], ["Te", 0.0211, 0.7064, 0.0012], ["Te", 0.0215, 0.7062, 0.1488], ["Mo", 0.1871, 0.207, 0.0782], ["Te", 0.8542, 0.8742, 0.0017], ["Te", 0.8556, 0.8738, 0.1487], ["Mo", 0.3538, 0.5393, 0.0763], ["Te", 0.0227, 0.2087, 0.0038], ["Te", 0.0187, 0.2061, 0.1513], ["Mo", 0.5201, 0.8718, 0.0766], ["Te", 0.1864, 0.5383, 0.0022], ["Te", 0.1875, 0.5401, 0.1506], ["Mo", 0.5201, 0.3725, 0.0766], ["Te", 0.1873, 0.0429, 0.0035], ["Te", 0.1865, 0.0379, 0.1506], ["Mo", 0.6866, 0.7067, 0.0758], ["Te", 0.3528, 0.3712, 0.0027], ["Te", 0.3548, 0.3738, 0.1513], ["Mo", 0.8535, 0.0406, 0.0762], ["Te", 0.5196, 0.7057, 0.0016], ["Te", 0.5201, 0.7053, 0.1503], ["Mo", 0.686, 0.2061, 0.0767], ["Te", 0.3543, 0.8718, 0.0023], ["Te", 0.3529, 0.8717, 0.1503], ["Mo", 0.853, 0.5397, 0.0757], ["Te", 0.5198, 0.2055, 0.0017], ["Te", 0.519, 0.2054, 0.1507], ["Mo", 0.0214, 0.8735, 0.0753], ["Te", 0.6854, 0.5398, 0.0023], ["Te", 0.6871, 0.5406, 0.1501], ["Mo", 0.0194, 0.3736, 0.0771], ["Te", 0.6853, 0.0393, 0.0026], ["Te", 0.6864, 0.0392, 0.1506], ["Zr", 0.6455, 0.5987, 0.8313], ["O", 0.955, 0.3671, 0.5179], ["O", 0.8491, 0.0566, 0.8893], ["O", 0.271, 0.2844, 0.6106], ["Zr", 0.0518, 0.9334, 0.5971], ["Ti", 0.9199, 0.0673, 0.6735], ["O", 0.8299, 0.6282, 0.366], ["O", 0.245, 0.9614, 0.9024], ["O", 0.1308, 0.7362, 0.2957], ["Ti", 0.4909, 0.4238, 0.3571], ["O", 0.3436, 0.8887, 0.8212], ["O", 0.2313, 0.0138, 0.6388], ["O", 0.982, 0.3262, 0.8366], ["O", 0.314, 0.2097, 0.5047], ["Ti", 0.4056, 0.7088, 0.6403], ["O", 0.4519, 0.1722, 0.4438], ["O", 0.3007, 0.2875, 0.7298], ["Ti", 0.1709, 0.8694, 0.686], ["O", 0.0201, 0.9816, 0.4373], ["O", 0.096, 0.167, 0.3528], ["O", 0.7792, 0.4978, 0.5937], ["Ti", 0.2996, 0.6202, 0.4211], ["O", 0.2536, 0.4302, 0.5321], ["O", 0.537, 0.9371, 0.4784], ["O", 0.6467, 0.6585, 0.5606], ["O", 0.2348, 0.7006, 0.4834], ["O", 0.0015, 0.8292, 0.6712], ["O", 0.2877, 0.4851, 0.3625], ["O", 0.0607, 0.4566, 0.6163], ["O", 0.7536, 0.3602, 0.7682], ["Zr", 0.7001, 0.8368, 0.6074], ["O", 0.7149, 0.0095, 0.5705], ["Ti", 0.9632, 0.0478, 0.4878], ["O", 0.8414, 0.6478, 0.7951], ["O", 0.6018, 0.3952, 0.4016], ["O", 0.7407, 0.7058, 0.6573], ["Ti", 0.6423, 0.8458, 0.7404], ["Zr", 0.5843, 0.3973, 0.5883], ["O", 0.2027, 0.3919, 0.7965], ["O", 0.0743, 0.0937, 0.5525], ["Zr", 0.196, 0.9304, 0.8223], ["O", 0.7018, 0.2767, 0.3194], ["O", 0.8176, 0.2976, 0.6654], ["O", 0.5644, 0.7582, 0.669], ["Ti", 0.3502, 0.5392, 0.7915], ["O", 0.2611, 0.6276, 0.799], ["O", 0.1689, 0.7875, 0.6225], ["O", 0.3869, 0.5459, 0.6162], ["Ti", 0.1379, 0.63, 0.6388], ["O", 0.4044, 0.5403, 0.7226], ["O", 0.7752, 0.9518, 0.7913], ["Zr", 0.6958, 0.0946, 0.4807], ["Zr", 0.4325, 0.2495, 0.7625], ["O", 0.5195, 0.2358, 0.8321], ["Ti", 0.7666, 0.7154, 0.3136], ["Ti", 0.32, 0.396, 0.6697], ["O", 0.6835, 0.6357, 0.4523], ["O", 0.5128, 0.1937, 0.7077], ["O", 0.9304, 0.4747, 0.3285], ["O", 0.2526, 0.906, 0.439], ["Ti", 0.7822, 0.7171, 0.5148], ["Zr", 0.3043, 0.0382, 0.4944], ["O", 0.0258, 0.1216, 0.8131], ["O", 0.7376, 0.2126, 0.8641], ["O", 0.9281, 0.1905, 0.625], ["O", 0.0144, 0.8804, 0.8368], ["Zr", 0.4054, 0.8186, 0.5303], ["O", 0.5134, 0.7507, 0.5666], ["O", 0.8333, 0.8817, 0.5169], ["O", 0.1256, 0.9027, 0.5241], ["O", 0.3171, 0.7374, 0.3748], ["Zr", 0.9019, 0.5407, 0.7505], ["Ti", 0.622, 0.5659, 0.7061], ["O", 0.2623, 0.6504, 0.5822], ["Ti", 0.7565, 0.1564, 0.6047], ["Ti", 0.0845, 0.4746, 0.8035], ["O", 0.4683, 0.5595, 0.844], ["Zr", 0.2467, 0.8592, 0.3556], ["O", 0.2671, 0.6738, 0.6879], ["O", 0.0275, 0.598, 0.5381], ["O", 0.7501, 0.7594, 0.8717], ["O", 0.3982, 0.3872, 0.4224], ["Zr", 0.1156, 0.3105, 0.3995], ["Ti", 0.1143, 0.2173, 0.7553], ["O", 0.8795, 0.64, 0.483], ["O", 0.8709, 0.8722, 0.3388], ["Ti", 0.7531, 0.5463, 0.4276], ["Ti", 0.4417, 0.5693, 0.5433], ["Ti", 0.0348, 0.9968, 0.3619], ["Ti", 0.4805, 0.3358, 0.4694], ["Ti", 0.6788, 0.2148, 0.7125], ["Zr", 0.5286, 0.185, 0.3659], ["O", 0.4702, 0.4328, 0.5337], ["O", 0.4975, 0.2182, 0.5961], ["O", 0.5134, 0.4435, 0.6571], ["O", 0.6979, 0.1208, 0.7605], ["Ti", 0.8387, 0.3395, 0.3773], ["Ti", 0.8648, 0.6611, 0.6426], ["Zr", 0.1311, 0.5025, 0.5258], ["O", 0.6154, 0.097, 0.6497], ["O", 0.6468, 0.4003, 0.504], ["O", 0.7259, 0.2264, 0.5438], ["O", 0.7477, 0.961, 0.6841], ["O", 0.7127, 0.4707, 0.8732], ["O", 0.0003, 0.5554, 0.8212], ["O", 0.1461, 0.9545, 0.3427], ["Zr", 0.427, 0.0392, 0.6335], ["O", 0.6499, 0.7001, 0.7609], ["Ti", 0.684, 0.3118, 0.8395], ["Zr", 0.8451, 0.4427, 0.5232], ["O", 0.1546, 0.3527, 0.686], ["Zr", 0.8846, 0.9277, 0.846], ["O", 0.4939, 0.8259, 0.7596], ["O", 0.4338, 0.8676, 0.6163], ["O", 0.5667, 0.4539, 0.7695], ["O", 0.4102, 0.6458, 0.4791], ["O", 0.8833, 0.68, 0.2722], ["O", 0.9822, 0.6089, 0.674], ["O", 0.8971, 0.9496, 0.6195], ["Ti", 0.2156, 0.2617, 0.5409], ["O", 0.4162, 0.0164, 0.3411], ["O", 0.0981, 0.2272, 0.4712], ["O", 0.3478, 0.93, 0.7043], ["O", 0.148, 0.7942, 0.7572], ["O", 0.9472, 0.2008, 0.7337], ["O", 0.7045, 0.767, 0.2558], ["O", 0.842, 0.0776, 0.463], ["Zr", 0.8459, 0.1574, 0.814], ["Ti", 0.9838, 0.6398, 0.3302], ["O", 0.9481, 0.2855, 0.3811], ["Zr", 0.0862, 0.7416, 0.4797], ["O", 0.0637, 0.0871, 0.7031], ["O", 0.4583, 0.284, 0.3216], ["O", 0.8395, 0.4387, 0.4356], ["O", 0.2748, 0.0923, 0.786], ["O", 0.1473, 0.4817, 0.4405], ["O", 0.6846, 0.1877, 0.4126], ["O", 0.0192, 0.4539, 0.7331], ["O", 0.755, 0.5357, 0.6996], ["O", 0.6021, 0.5781, 0.3303], ["Ti", 0.3276, 0.8027, 0.7631], ["O", 0.0658, 0.7082, 0.3978], ["Ti", 0.9992, 0.3425, 0.6727], ["O", 0.908, 0.7492, 0.5758], ["O", 0.3854, 0.9826, 0.5478], ["H", 0.9277, 0.7283, 0.2401], ["H", 0.7417, 0.8568, 0.2535], ["H", 0.7204, 0.3324, 0.2886], ["H", 0.2798, 0.5169, 0.3272], ["H", 0.8018, 0.5291, 0.8782], ["H", 0.3314, 0.9824, 0.9061], ["H", 0.9089, 0.7218, 0.8137], ["H", 0.9072, 0.1178, 0.9154]]}, "structure_after_r2scan": {"lattice_angstrom": [[12.271, 0.0, 0.0], [-6.135, 10.627, 0.0], [0.0, 0.0, 24.247]], "sites_fractional": [["Mo", 0.206, 0.7531, 0.0708], ["Te", 0.8713, 0.4207, 0.9965], ["Te", 0.8722, 0.4221, 0.1449], ["Mo", 0.3719, 0.0884, 0.0713], ["Te", 0.0408, 0.7546, 0.996], ["Te", 0.0402, 0.7546, 0.1442], ["Mo", 0.205, 0.2546, 0.0727], ["Te", 0.8747, 0.9197, 0.9974], ["Te", 0.8739, 0.9224, 0.143], ["Mo", 0.3727, 0.5883, 0.071], ["Te", 0.042, 0.257, 0.9973], ["Te", 0.0376, 0.2558, 0.1455], ["Mo", 0.5398, 0.9201, 0.0714], ["Te", 0.2069, 0.5881, 0.9961], ["Te", 0.206, 0.5874, 0.1454], ["Mo", 0.5387, 0.4195, 0.0712], ["Te", 0.2064, 0.0914, 0.9974], ["Te", 0.2062, 0.0879, 0.1464], ["Mo", 0.7039, 0.7527, 0.0707], ["Te", 0.3712, 0.4196, 0.9973], ["Te", 0.3734, 0.422, 0.1458], ["Mo", 0.8725, 0.0897, 0.07], ["Te", 0.5383, 0.7539, 0.9961], ["Te", 0.5392, 0.7537, 0.1457], ["Mo", 0.7047, 0.2538, 0.071], ["Te", 0.3734, 0.9214, 0.9974], ["Te", 0.3724, 0.9208, 0.1451], ["Mo", 0.8722, 0.5885, 0.0705], ["Te", 0.538, 0.2529, 0.9964], ["Te", 0.539, 0.2541, 0.1457], ["Mo", 0.0428, 0.922, 0.0708], ["Te", 0.7037, 0.5865, 0.9974], ["Te", 0.7049, 0.5867, 0.1449], ["Mo", 0.0396, 0.4228, 0.0707], ["Te", 0.7034, 0.0872, 0.9969], ["Te", 0.7062, 0.0877, 0.1452], ["Zr", 0.6354, 0.5834, 0.8346], ["O", 0.9496, 0.3543, 0.5223], ["O", 0.851, 0.0617, 0.8895], ["O", 0.2724, 0.2765, 0.6121], ["Zr", 0.046, 0.9181, 0.5987], ["Ti", 0.9145, 0.0524, 0.6734], ["O", 0.8328, 0.6194, 0.3666], ["O", 0.2738, 0.0227, 0.891], ["O", 0.1331, 0.7232, 0.2965], ["Ti", 0.4982, 0.4143, 0.356], ["O", 0.3221, 0.8621, 0.8278], ["O", 0.2299, 0.0097, 0.6395], ["O", 0.9698, 0.3095, 0.8374], ["O", 0.3171, 0.2048, 0.5061], ["Ti", 0.3958, 0.6971, 0.6423], ["O", 0.4449, 0.1613, 0.4425], ["O", 0.2901, 0.2732, 0.7328], ["Ti", 0.1738, 0.8786, 0.6948], ["O", 0.0462, 0.9865, 0.4371], ["O", 0.0955, 0.1601, 0.3536], ["O", 0.7695, 0.4808, 0.5945], ["Ti", 0.2937, 0.6113, 0.4244], ["O", 0.2513, 0.4229, 0.5354], ["O", 0.5386, 0.9253, 0.4811], ["O", 0.6479, 0.6608, 0.5609], ["O", 0.2328, 0.6911, 0.4848], ["O", 0.9947, 0.8193, 0.6748], ["O", 0.2756, 0.478, 0.3651], ["O", 0.0525, 0.4496, 0.6199], ["O", 0.7389, 0.3412, 0.7688], ["Zr", 0.6886, 0.8203, 0.6132], ["O", 0.7121, 0.9932, 0.574], ["Ti", 0.9741, 0.0419, 0.4872], ["O", 0.8282, 0.6288, 0.7975], ["O", 0.6051, 0.3843, 0.4017], ["O", 0.7273, 0.6912, 0.6604], ["Ti", 0.6349, 0.833, 0.7469], ["Zr", 0.5773, 0.384, 0.5896], ["O", 0.1914, 0.376, 0.7977], ["O", 0.0785, 0.0843, 0.5536], ["Zr", 0.1849, 0.9159, 0.8259], ["O", 0.7022, 0.2647, 0.3205], ["O", 0.8097, 0.2816, 0.6671], ["O", 0.5526, 0.7537, 0.6736], ["Ti", 0.3397, 0.5225, 0.7934], ["O", 0.2501, 0.6106, 0.7999], ["O", 0.1619, 0.7839, 0.6312], ["O", 0.3804, 0.5364, 0.6194], ["Ti", 0.1306, 0.6256, 0.6424], ["O", 0.4008, 0.5257, 0.7252], ["O", 0.766, 0.939, 0.7983], ["Zr", 0.6978, 0.0824, 0.4804], ["Zr", 0.4115, 0.2187, 0.7601], ["O", 0.4948, 0.2047, 0.8288], ["Ti", 0.7733, 0.7084, 0.3131], ["Ti", 0.3136, 0.3852, 0.6718], ["O", 0.682, 0.6231, 0.4538], ["O", 0.5028, 0.1781, 0.7053], ["O", 0.931, 0.4621, 0.3299], ["O", 0.2473, 0.8953, 0.439], ["Ti", 0.7836, 0.7071, 0.5156], ["Zr", 0.2946, 0.0282, 0.4935], ["O", 0.0257, 0.101, 0.8132], ["O", 0.7208, 0.1995, 0.8621], ["O", 0.923, 0.179, 0.6263], ["O", 0.0076, 0.8665, 0.8463], ["Zr", 0.4014, 0.8111, 0.5317], ["O", 0.5032, 0.738, 0.5705], ["O", 0.8575, 0.8729, 0.5109], ["O", 0.1212, 0.8862, 0.5268], ["O", 0.3167, 0.7293, 0.3775], ["Zr", 0.8887, 0.5211, 0.7522], ["Ti", 0.6093, 0.5469, 0.7099], ["O", 0.2526, 0.643, 0.5849], ["Ti", 0.7507, 0.1419, 0.6053], ["Ti", 0.0736, 0.4602, 0.8064], ["O", 0.4576, 0.5435, 0.8455], ["Zr", 0.2463, 0.8484, 0.3556], ["O", 0.2599, 0.6612, 0.6908], ["O", 0.0221, 0.5869, 0.5385], ["O", 0.7424, 0.7459, 0.8725], ["O", 0.4017, 0.3791, 0.4199], ["Zr", 0.1147, 0.3037, 0.4002], ["Ti", 0.1044, 0.202, 0.757], ["O", 0.8778, 0.629, 0.4837], ["O", 0.8751, 0.8625, 0.3421], ["Ti", 0.7538, 0.5371, 0.4275], ["Ti", 0.4359, 0.5594, 0.5448], ["Ti", 0.04, 0.9906, 0.3616], ["Ti", 0.48, 0.3257, 0.4688], ["Ti", 0.6678, 0.1971, 0.7118], ["Zr", 0.528, 0.1722, 0.366], ["O", 0.47, 0.4282, 0.5341], ["O", 0.4941, 0.2052, 0.5955], ["O", 0.5055, 0.428, 0.6587], ["O", 0.6844, 0.1, 0.7591], ["Ti", 0.837, 0.3289, 0.3788], ["Ti", 0.8598, 0.6558, 0.6481], ["Zr", 0.1244, 0.4911, 0.5297], ["O", 0.6079, 0.0822, 0.649], ["O", 0.6408, 0.385, 0.5045], ["O", 0.7204, 0.2092, 0.5435], ["O", 0.7473, 0.9427, 0.6901], ["O", 0.6833, 0.4455, 0.8752], ["O", 0.9902, 0.5421, 0.8225], ["O", 0.1482, 0.9457, 0.3406], ["Zr", 0.4181, 0.0255, 0.6325], ["O", 0.6403, 0.686, 0.7634], ["Ti", 0.6607, 0.2924, 0.8384], ["Zr", 0.8393, 0.4304, 0.5251], ["O", 0.1492, 0.3436, 0.6856], ["Zr", 0.88, 0.9184, 0.8548], ["O", 0.4846, 0.8117, 0.7665], ["O", 0.4252, 0.8584, 0.6163], ["O", 0.5575, 0.4364, 0.7715], ["O", 0.4081, 0.6333, 0.4804], ["O", 0.8888, 0.6695, 0.2725], ["O", 0.97, 0.5931, 0.6764], ["O", 0.8898, 0.9357, 0.6184], ["Ti", 0.2167, 0.2544, 0.5425], ["O", 0.4167, 0.003, 0.3417], ["O", 0.1038, 0.2226, 0.4726], ["O", 0.3443, 0.9162, 0.7064], ["O", 0.1404, 0.7802, 0.7588], ["O", 0.9408, 0.1862, 0.7357], ["O", 0.7185, 0.7587, 0.2534], ["O", 0.8468, 0.0665, 0.4653], ["Zr", 0.8313, 0.1428, 0.8141], ["Ti", 0.9847, 0.6275, 0.33], ["O", 0.9443, 0.2724, 0.3844], ["Zr", 0.0835, 0.7303, 0.4797], ["O", 0.06, 0.0776, 0.7014], ["O", 0.4619, 0.272, 0.3213], ["O", 0.837, 0.4267, 0.4374], ["O", 0.2525, 0.0436, 0.7663], ["O", 0.1421, 0.4704, 0.4451], ["O", 0.683, 0.1754, 0.4138], ["O", 0.0075, 0.4365, 0.7359], ["O", 0.7467, 0.5233, 0.7016], ["O", 0.6089, 0.5697, 0.3302], ["Ti", 0.3182, 0.7876, 0.7669], ["O", 0.0643, 0.6964, 0.3979], ["Ti", 0.9922, 0.3305, 0.6737], ["O", 0.9018, 0.7328, 0.5796], ["O", 0.3776, 0.9718, 0.546], ["H", 0.9352, 0.7151, 0.2399], ["H", 0.7573, 0.8479, 0.2467], ["H", 0.7207, 0.3176, 0.2885], ["H", 0.2744, 0.5105, 0.329], ["H", 0.7579, 0.488, 0.8982], ["H", 0.3641, 0.062, 0.891], ["H", 0.8934, 0.6931, 0.8205], ["H", 0.9128, 0.1296, 0.9123]]}, "definitions": "The barrier for holes is the channel's valence edge less the insulator's, and that for electrons is the insulator's conduction edge less the channel's. By our own rule, the glass's valence edge passes over one filled level for every 20 anions, which in oxides usually puts it 0.2 to 0.7 eV under the highest, and with nitrogen can put it further. Its conduction edge passes over up to as many empty levels that are spread over fewer than ten atoms.", "run_times": ["r²SCAN and HSE06 on the channel in our DFT code, 2 runs (3 to 12 atoms): 17 to 235 s each on 16 vCPUs (AMD EPYC, Intel Xeon).", "melt, quench and vibrations of the glass with PET-MAD, 6 runs (105 atoms): 2,243 to 2,755 s each on 4 vCPUs (AMD EPYC).", "r²SCAN relaxation of the glass in our DFT code, 6 runs (105 atoms): 144 to 437 s each on 16 vCPUs (AMD EPYC, Intel Xeon).", "levels of the glass in our DFT code, once with HSE06 and twice with dielectric-dependent PBE0, 6 runs (105 atoms): 324 to 544 s each on 16 vCPUs (AMD EPYC, Intel Xeon).", "melt and quench of the film with PET-MAD, 16 runs (153 atoms): 1,922 to 3,632 s each on 4 vCPUs (AMD EPYC, Intel Xeon).", "relaxation of the sheet on the film with PET-MAD and D3, 16 runs (189 atoms): 472 to 1,123 s each on 4 vCPUs (AMD EPYC).", "r²SCAN+rVV10 relaxation of the stack in our DFT code, 16 runs (189 atoms): 152 to 613 s each on 16 vCPUs (AMD EPYC, Intel Xeon)."]}